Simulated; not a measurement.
{"formula": "Ba3Ta6Si4O26", "space_group": "P-62m", "property": "phonon spectrum", "method": {"name": "harmonic phonons by finite displacements in r²SCAN", "program": "The DFT code for the forces and phonopy 4.13 for the interpolation, with our own scripts for the force constants and sums", "known_error": "In our tests of r²SCAN on insulators without moments, the highest optical frequency at Γ, without any longitudinal shift, was typically 1.3% from the measured one (91 crystals) and the entropy at 298 K 1.2% (62), with nine in ten within about 6 and 4%, but one soft polar mode was 30% too low."}, "notes": ["The force constants are from frozen waves at 4 distinct wavevectors, on a superlattice that is at least 15 Å across.", "The LO–TO splitting is from Born charges and ε∞ found by perturbation theory with r²SCAN.", "The optical frequencies at Γ are without the shift of the longitudinal modes.", "The sums over the modes are given whether or not the crystal survives to each temperature, and leave out anharmonicity and thermal expansion.", "An instability between the calculated wavevectors could be missed, as could a weak one to a uniform strain.", "The Debye temperature is that of a Debye spectrum with the same mean frequency, and can lie far from the usual one, which rests on the sound waves.", "The dispersion's lines are in the reciprocal axes of the conventional cell, and run from Γ up to the wave that doubles the primitive cell. A point with * is interpolated, which is least sure for the lowest branches, and can make a real mode imaginary. At ζ = 0 the longitudinal modes have their shift for that direction. Only the lowest and the highest modes are listed, and … stands for the rest.", "The values leave out spin–orbit coupling.", "The remaining notes are on the crystal's structure and ground state.", "In a wide-gap oxide of Ti, V, Nb, Ta, Mo or W, the gap in r²SCAN is typically 0 to 15% below the measured edge of absorption, by our tests."], "structure": {"cell": {"a": 9.034, "c": 7.737}, "sites": [["Ba", "3f", 0.3972, 0, 0], ["Ta", "6i", 0.7618, 0, 0.256], ["Si", "4h", "1/3", "2/3", 0.2933], ["O", "2d", "1/3", "2/3", 0.5], ["O", "3f", 0.773, 0, 0], ["O", "3g", 0.7197, 0, 0.5], ["O", "6i", 0.1786, 0, 0.2676], ["O", "12l", 0.1826, 0.6948, 0.2151]], "relaxed_in": "r²SCAN", "starting_structure": "a measured one from the Crystallography Open Database"}, "values": {"has_imaginary_modes": false, "highest_frequency_cm-1": 1235, "optical_frequencies_at_gamma_cm-1": [34, 34, 64, 80, 80, 80, 80, 80, 83, 89, 89, 91, 91, 96, 96, 125, 128, 135, 135, 139, 150, 150, 156, 156, 157, 158, 162, 185, 185, 186, 193, 203, 231, 232, 232, 233, 233, 242, 244, 244, 247, 251, 251, 269, 269, 272, 278, 282, 282, 286, 294, 294, 302, 302, 308, 308, 313, 313, 319, 319, 362, 362, 369, 369, 378, 386, 386, 393, 406, 412, 421, 422, 422, 430, 430, 431, 481, 496, 497, 497, 509, 509, 517, 517, 524, 524, 539, 550, 550, 620, 623, 623, 638, 726, 740, 753, 753, 837, 837, 859, 912, 912, 919, 919, 932, 987, 1002, 1021, 1025, 1025, 1030, 1030, 1189, 1197], "highest_longitudinal_frequency_at_gamma_cm-1": 1234, "frequencies_at_zone_boundary_cm-1": {"M": [34, 34, 34, 57, 62, 70, 75, 80, 82, 84, 88, 90, 94, 99, 99, 101, 102, 113, 115, 126, 135, 140, 145, 152, 152, 152, 159, 167, 171, 172, 182, 183, 183, 192, 192, 198, 198, 219, 230, 232, 246, 247, 256, 261, 261, 268, 269, 272, 273, 279, 282, 289, 290, 295, 303, 305, 307, 310, 314, 315, 322, 326, 341, 348, 366, 380, 380, 381, 398, 403, 407, 409, 417, 420, 422, 427, 428, 432, 444, 477, 487, 495, 502, 502, 507, 514, 525, 526, 530, 535, 541, 551, 623, 625, 625, 642, 730, 734, 763, 817, 832, 841, 856, 912, 918, 923, 929, 988, 1001, 1007, 1011, 1022, 1022, 1031, 1060, 1191, 1193], "A": [44, 44, 69, 69, 73, 79, 81, 81, 86, 86, 93, 96, 96, 120, 124, 127, 127, 130, 130, 131, 131, 140, 142, 142, 148, 148, 162, 162, 167, 171, 181, 181, 195, 213, 213, 214, 218, 218, 222, 233, 237, 237, 237, 240, 240, 256, 276, 276, 282, 282, 286, 286, 297, 299, 299, 300, 310, 318, 318, 319, 319, 348, 348, 364, 364, 368, 377, 377, 389, 394, 400, 400, 400, 400, 411, 415, 415, 418, 422, 508, 508, 512, 512, 522, 530, 530, 536, 536, 562, 584, 584, 617, 617, 627, 632, 700, 713, 783, 783, 810, 810, 833, 846, 914, 914, 917, 917, 935, 995, 999, 1020, 1023, 1023, 1030, 1030, 1192, 1235], "L": [65, 70, 73, 77, 78, 80, 82, 83, 85, 94, 96, 97, 97, 109, 122, 123, 128, 129, 132, 139, 144, 145, 147, 152, 154, 155, 164, 172, 176, 180, 185, 189, 192, 195, 200, 204, 207, 212, 220, 227, 233, 240, 242, 255, 257, 257, 264, 269, 272, 275, 282, 287, 292, 301, 306, 309, 317, 319, 322, 323, 340, 352, 353, 354, 355, 379, 386, 386, 390, 391, 393, 400, 401, 402, 410, 414, 418, 419, 424, 502, 507, 509, 514, 516, 523, 528, 531, 546, 553, 583, 584, 618, 620, 631, 635, 707, 709, 731, 790, 794, 815, 836, 839, 914, 916, 929, 934, 967, 991, 1009, 1019, 1021, 1025, 1026, 1037, 1200, 1208]}, "dispersion_cm-1": {"(ζ, 0, 0)": {"ζ = 0": [0, 0, 0, 34, 34, 64, 80, 80, 80, 80, 83, 86, 89, 89, 91, 96, 97, 99, 125, 128, 135, "…", 1025, 1025, 1030, 1061, 1189, 1197], "ζ = 1/4*": [27, 34, 35, 38, 63, 67, 73, 79, 81, 83, 85, 86, 90, 95, 96, "…", 1023, 1031, 1061, 1189, 1195], "ζ = 1/2": [34, 34, 35, 57, 62, 70, 75, 81, 82, 84, 88, 90, 94, 99, 99, 101, "…", 1022, 1031, 1060, 1191, 1193]}, "(ζ, ζ, 0)": {"ζ = 0": [0, 0, 0, 34, 34, 64, 80, 80, 80, 80, 83, 86, 89, 89, 91, 96, 97, 99, 125, 128, 135, "…", 1025, 1025, 1030, 1061, 1189, 1197], "ζ = 1/3*": [34, 34, 35, 65, 69, 69, 73, 73, 81, 81, 87, 93, 95, 99, 99, 103, 112, 112, 118, 122, 122, 135, "…", 1012, 1012, 1016, 1027, 1027, 1055, 1192, 1192], "ζ = 1/2": [34, 34, 35, 57, 62, 70, 75, 81, 82, 84, 88, 90, 94, 99, 99, 101, "…", 1022, 1031, 1060, 1191, 1193]}, "(0, 0, ζ)": {"ζ = 0": [0, 0, 0, 34, 34, 80, 80, 80, 80, 80, 83, 89, 89, 91, 91, 97, 97, 105, 125, 128, 135, 135, 150, 150, 156, 156, 157, "…", 1021, 1025, 1025, 1030, 1030, 1189, 1234], "ζ = 1/4*": [31, 31, 62, 74, 74, 77, 77, 77, 82, 86, 86, 93, 93, 106, 106, 112, 112, 117, 122, 126, 134, 134, 144, "…", 1021, 1024, 1024, 1029, 1029, 1190, 1234], "ζ = 1/2": [44, 44, 69, 69, 73, 79, 81, 81, 86, 86, 93, 96, 96, 120, 124, 127, 127, 130, 130, 131, 131, 140, "…", 1020, 1023, 1023, 1030, 1030, 1192, 1235]}}, "density_of_states": {"bin_width_cm-1": 100, "percent_of_modes": [11, 18, 17, 13, 8, 10, 4, 3, 3, 5, 5, 1, 1]}, "mean_frequency_cm-1": 407, "mean_frequency_by_element_cm-1": {"Ba": 93, "Ta": 182, "Si": 609, "O": 464}, "debye_temperature_of_the_mean_frequency_K": 780, "widest_gap_cm-1": 128, "branch_groups": [{"branches": 79, "range_cm-1": [0, 444], "kinetic_energy_percent": {"O": 62, "Ta": 22, "Ba": 11}}, {"branches": 24, "range_cm-1": [477, 859], "kinetic_energy_percent": {"O": 75, "Si": 24}}, {"branches": 12, "range_cm-1": [911, 1061], "kinetic_energy_percent": {"O": 77, "Si": 22}}, {"branches": 2, "range_cm-1": [1189, 1235], "kinetic_energy_percent": {"O": 82, "Si": 18}}], "zero_point_energy_meV_per_atom": 75.6, "vibrational_free_energy_meV_per_atom": {"50 K": 75, "100 K": 74, "200 K": 64, "298 K": 47, "600 K": -39, "1000 K": -206}, "vibrational_entropy_J_per_K_mol_atoms": {"50 K": 1.6, "100 K": 5.4, "200 K": 13.2, "298 K": 19.7, "600 K": 34.0, "1000 K": 45.9}, "isochoric_heat_capacity_J_per_K_mol_atoms": {"50 K": 3.3, "100 K": 8.1, "200 K": 14.5, "298 K": 18.0, "600 K": 22.4, "1000 K": 23.9}, "isochoric_specific_heat_at_298_K_J_per_g_K": 0.347, "mean_on_site_force_constant_N_per_m": {"Ba": 86, "Ta": 504, "Si": 757, "O": 279}, "rms_displacement_along_one_axis_at_298_K_Å": {"Ba": 0.089, "Ta": 0.062, "Si": 0.06, "O": 0.088}, "rms_displacement_along_one_axis_at_0_K_Å": {"Ba": 0.038, "Ta": 0.027, "Si": 0.039, "O": 0.058}, "rms_displacement_by_axis_at_298_K_Å": {"Ba": {"c": 0.086, "perpendicular to c": 0.09}, "Ta": {"c": 0.069, "perpendicular to c": 0.058}, "Si": {"c": 0.061, "perpendicular to c": 0.06}, "O": {"c": 0.085, "perpendicular to c": 0.089}}}, "ground_state": {"method": "r²SCAN", "program": "dft", "energy_above_hull_meV_per_atom": 0, "magnetic_order": "none"}, "notes_on_the_results": {"notes": ["The zone's boundary is listed only where a wave doubles the cell. The softest mode there has 97% of its kinetic energy on Ta, and moves the atoms mostly along c. Ta moves furthest."]}, "run_times": {"this_property": ["r²SCAN single point (39 atoms, 48 k-points): 81 s on 4 vCPUs (AMD EPYC).", "r²SCAN single point, 100 runs: from 27 s (39 atoms, 48 k-points) to 1.8 min (78 atoms, 24 k-points) on 16 vCPUs (AMD EPYC), summing to 86 min.", "r²SCAN DFPT permittivity and Born charges with their ground state (39 atoms, 3×3×3 k-mesh, further k-points of its own for the field's response): 53 s on 16 vCPUs (AMD EPYC).", "phonopy, phonon spectrum and thermal properties from given force constants (39 atoms): 6 s on 4 vCPUs (AMD EPYC).", "phonopy, phonon density of states from given force constants (39 atoms): 3 s on 4 vCPUs (AMD EPYC).", "phonopy, phonon dispersion from given force constants (39 atoms): 2 s on 4 vCPUs (AMD EPYC).", "Together these used 23 vCPU-hours."]}}